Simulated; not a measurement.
{"formula": "BaAgInTe3", "space_group": "P2_1/m", "property": "spin–orbit splittings at the band edges", "method": {"name": "r²SCAN with spin–orbit coupling", "program": "dft", "known_error": "In our tests on 11 semiconductors with no atom heavier than tellurium, r²SCAN's split-off energies were typically 5% under the measured ones (in Carrier and Wei, arXiv:cond-mat/0403409), while its gaps are usually too narrow, and its spin splittings have had only one test against measurement (Sakano et al., arXiv:1205.3005)."}, "notes": ["The bands, and so the gap, were made self-consistent with spin–orbit coupling, with no atom moved.", "The crystal has an inversion, which with time reversal keeps every level twofold, so no band's spins are split.", "The remaining notes are on the crystal's structure and ground state.", "r²SCAN+rVV10 puts Cu's and Ag's filled d levels too high, so such a compound's gap is typically 0.6 to 1.1 eV too narrow, and can close.", "With spin–orbit coupling a gap in r²SCAN+rVV10 is usually too narrow, so it needn't be nearer the real one than the gap without."], "caution": "Some of these results are doubtful; see the notes after them.", "values": {"r²SCAN_gap_without_the_coupling_eV": 0.68, "r²SCAN_gap_with_the_coupling_eV": 0.57, "valence_top_at": "Γ", "conduction_bottom_at": "Γ", "valence_spin_splitting_meV": 0, "valence_spin_splitting_coefficient_α_eV_Å": 0, "conduction_spin_splitting_meV": 0, "conduction_spin_splitting_coefficient_α_eV_Å": 0}, "structure": {"cell": {"a": 8.819, "b": 4.626, "c": 10.461, "beta": 98.12}, "sites": [["Ag", "2e", 0.086, 0.25, 0.4691], ["Ba", "2e", 0.3681, 0.25, 0.2303], ["In", "2e", 0.2154, 0.25, 0.805], ["Te", "2e", 0.3929, 0.25, 0.6085], ["Te", "2e", 0.697, 0.25, 0.0396], ["Te", "2e", 0.9113, 0.25, 0.6885]], "relaxed_in": "r²SCAN+rVV10", "starting_structure": "a calculated one from the Alexandria database"}, "ground_state": {"method": "r²SCAN+rVV10", "program": "dft", "energy_above_hull_meV_per_atom": 56, "magnetic_order": "none"}, "notes_on_the_results": {"notes": ["Without the coupling, the valence edge at Γ has three levels within 515 meV. With it, the second pair of levels there lies 313 meV lower than the first, and the third 629 meV lower. The closest fit to one threefold level has a split-off energy of 328 meV. That doesn't count as a value, since levels so far apart may be unrelated, and fit by chance.", "Without the coupling, the conduction edge isn't a threefold level that lies clear of the other bands, so it gets no split-off energy."]}, "run_times": {"this_property": ["r²SCAN single point, 2 runs (12 atoms): 13 s (24 k-points) and 26 s (96 k-points) on 4 vCPUs (AMD EPYC).", "r²SCAN single point with band energies (12 atoms, 60 k-points, bands at 116 k-points): 22 s on 16 vCPUs (AMD EPYC).", "r²SCAN single point with band energies (12 atoms, 60 k-points, bands at 5 k-points): 21 s on 4 vCPUs (AMD EPYC).", "r²SCAN+SOC single point with band energies (12 atoms, 36 k-points, with a search for the band edges over many further k-points): 24 s on 16 vCPUs (AMD EPYC).", "Together these used 16 vCPU-minutes."]}}